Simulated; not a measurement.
{"formula": "KNbO3", "space_group": "Pm-3m", "property": "the elastic constants, and the bulk, shear and Young's moduli", "method": {"name": "small strains, starting from the crystal as relaxed in r²SCAN+rVV10", "program": "our DFT code", "run_in": "r²SCAN+rVV10", "as_run": ["Our DFT code strained the relaxed crystal, in r²SCAN+rVV10."], "in_general": "The cell is strained slightly along each independent direction, its atoms are relaxed, and the elastic constants are read from the stresses, in the ground state's own method and magnetic order. The moduli are Hill's means for a dense polycrystal at 0 K. They say how a perfect crystal gives at first, and nothing of when it yields or breaks. Our DFT code, VASP or ABINIT gives the forces and stresses, and our own scripts fit the constants to them. Outside our DFT code they also relax the atoms, and they correct VASP's stress for its cutoff."}, "notes": ["Our DFT code strained the relaxed crystal, in r²SCAN+rVV10."], "structure": {"cell": {"a": 3.987}, "sites": [["K", "1a", 0, 0, 0], ["Nb", "1b", 0.5, 0.5, 0.5], ["O", "3c", 0, 0.5, 0.5]], "relaxed_in": "r²SCAN+rVV10", "starting_structure": "a calculated one from the Materials Project"}, "values": {"bulk_modulus_in_GPa": 200, "shear_modulus_in_GPa": 127, "Young's_modulus_in_GPa": 315}, "notes_on_the_results": {"notes": ["Elastic constants in GPa (atoms relaxed under strains of about 1%): C₁₁ = 436, C₁₂ = 81.7, C₄₄ = 102.", "A polycrystal, by Hill's mean: bulk modulus 200 GPa, shear modulus 127 GPa, Young's modulus 315 GPa, Poisson's ratio 0.24."]}, "run_times": {"this_calculation": ["Our DFT code, r²SCAN+rVV10 relaxation in a fixed cell for the elastic constants, 2 runs (5 atoms, 250 k-points, 1 step): 6 s each on 4 vCPUs."]}}